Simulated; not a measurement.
{"formula": "BaSc2Si3O10", "space_group": "P2_1/m", "property": "point defect", "of": {"defect": "Zr on Sc's site"}, "method": {"name": "HSE06 supercell at one k-point, with the atoms held where r²SCAN left them after a search in PBEsol, and corrected for its size, with a higher spin's energy counted from its closed shell's by a second code", "program": "VASP 6.6.1, with our DFT code for the band gap and the permittivities, our DFT code for the energy of a higher spin against its closed shell, and pydefect 0.10.1 for the correction", "known_error": "Twenty donors' levels were 0.13 eV from measured ones on average, but the eight deeper than 0.1 eV were 0.3 off and the worst 1.2. None of those checks against measurement had a state whose energy was counted from its closed shell's by a second code, as one is here."}, "notes": ["Charges from +1 to −1 were calculated, in a supercell of 96 atoms whose images lie 9.6 Å apart. There, at one mean-value k-point, away from Γ, VASP relaxed eleven defect structures with PBEsol, and then, with r²SCAN, the best at each charge that the defect held. A relaxation stops, often at its first step in the second functional, once it is predicted to gain under 4 meV more in the first or 8 meV in the second, and that gain is counted. One that runs out of steps may have up to 50 meV left. The size correction (after Kumagai and Oba) uses a static permittivity of 9.6 to 10.5 by axis.", "Where Zr has a partly filled d or f shell, its levels are less sure, since its structures and spins come from semilocal functionals, and a hybrid too can misplace such a shell.", "The remaining notes are on the crystal's structure and ground state.", "The gap in r²SCAN is typically 20 to 30% too narrow, by our tests."], "caution": "Some of these results are doubtful; see the notes after them.", "structure": {"cell": {"a": 5.281, "b": 11.948, "c": 6.602, "beta": 107.19}, "sites": [["Ba", "2e", 0.2396, 0.25, 0.4758], ["Sc", "4f", 0.1518, 0.6018, 0.1777], ["Si", "2e", 0.427, 0.25, 0.0121], ["Si", "4f", 0.3028, 0.5537, 0.7104], ["O", "2e", 0.1238, 0.25, 0.8614], ["O", "2e", 0.6539, 0.25, 0.8928], ["O", "4f", 0.102, 0.5424, 0.8577], ["O", "4f", 0.1482, 0.6116, 0.4865], ["O", "4f", 0.4566, 0.0608, 0.6989], ["O", "4f", 0.4587, 0.1424, 0.1686]], "relaxed_in": "r²SCAN", "starting_structure": "a measured one from the Crystallography Open Database"}, "values": {"host_band_gap_eV": 6.84, "stable_charges": [1, 0, -1], "transition_levels": [{"charges": "+1/0", "above_valence_band_eV": 5.5, "below_conduction_band_eV": 1.34}, {"charges": "0/-1", "above_valence_band_eV": 6.25, "below_conduction_band_eV": 0.59}]}, "ground_state": {"method": "r²SCAN", "program": "our DFT code", "energy_above_hull_meV_per_atom": 0, "magnetic_order": "none"}, "notes_on_the_results": {"notes": ["VASP then ran HSE06 on three of the defect's structures and on the perfect cell, with the atoms held. Those are the states that were stable in r²SCAN or might become so, with any other spin that lay lowest in PBEsol but that neither of the two could hold, and the hybrid hasn't tested any other charge. The valence-band top is the perfect cell's highest level, moved by r²SCAN's step from its k-point to the true top, and the gap of 6.8 eV is HSE06's by our DFT code.", "As the Fermi level rises through the gap, the defect's charge goes from +1 to 0, then −1. (+1/0) lies 5.50 eV above the valence-band top and 1.34 eV below the conduction-band bottom. (0/−1) lies 6.25 eV above the valence-band top and 0.59 eV below the conduction-band bottom.", "Counting from the valence-band top, the study from r²SCAN's energies, in the same gap, has (+1/0) at 5.43 eV; (0/−1) at 6.18 eV. That study's figures are by VASP.", "At a charge of +1, it has 6 O at 2.04 to 2.19 Å, where Sc had 6 O at 2.05 to 2.26 Å. At a charge of 0, with one unpaired electron and 66% of the atoms' spin on one Zr, it has 6 O at 2.06 to 2.23 Å, where Sc had 6 O at 2.05 to 2.26 Å. At a charge of −1, with two unpaired electrons and 52% of the atoms' spin on one Zr, it has 6 O at 2.10 to 2.44 Å, where Sc had 6 O at 2.05 to 2.26 Å, and lies 0.3 Å off the site.", "Where a closed shell's last filled and first empty orbitals lay close in energy and were at least partly localised, our DFT code relaxed it in r²SCAN both without spin and as a triplet. For the charge of −1, where they lay 0.58 eV apart, the triplet was then relaxed in VASP too, and there it lies 0.05 eV higher than the closed shell. So the spin at −1 is unsure in r²SCAN. Our DFT code then ran HSE06 on both spins, each held at its own structure in r²SCAN. The higher spin's energy is VASP's for the closed shell plus our DFT code's difference, and its atoms' spins are our DFT code's, by Hirshfeld's partition. In HSE06 the triplet at −1 is 0.02 eV lower than the closed shell, and takes its place. That is too near for HSE06 to settle the spin. No state with opposed spins and no net moment was sought.", "Each charge's spin was chosen at a k-point that splits degenerate levels, and in PBEsol unless another came close there or a triplet was run as above, so a higher one may be the true one. Only the nearest neighbours are listed, so longer bonds may be left out.", "In the study in r²SCAN, the last electron at a charge of −1 is bound hardly more deeply, if at all, than one that traps itself in the perfect crystal, which gains 0.98 eV with its self-interaction avoided. So it may belong or pass to the host, and that charge may not be stable. HSE06 often makes so wide a gap too narrow, by a few tenths of an eV or, in the widest, by over 2 eV, so levels may lie further from one edge or both than is given, and one just inside the true gap may be missed."]}, "run_times": {"this_property": ["Our DFT code, r²SCAN single point (32 atoms, 24 k-points): 22 s on 4 vCPUs (AMD EPYC).", "Our DFT code, HSE06 single point with band energies (32 atoms, 12 k-points, bands at 3 k-points): 1.8 min on 16 vCPUs (AMD EPYC).", "Our DFT code, r²SCAN single point with band energies (32 atoms, 48 k-points, bands at 4 k-points): 25 s on 16 vCPUs (AMD EPYC).", "Our DFT code, r²SCAN DFPT Γ-point phonons, permittivity and Born charges with their ground state (32 atoms, 24 k-points, further k-points of its own for the field's response): 81 s on 16 vCPUs (AMD EPYC).", "pydefect, finite-size charge corrections, 15 runs: 2 to 4 s each on 4 vCPUs, summing to 37 s.", "Our DFT code, r²SCAN relaxation of a supercell's atoms, to compare its spins, 2 runs (96 atoms, 1 k-point): 86 s (2 steps) and 10 min (spin-polarised, 5 steps) on 4 vCPUs (Intel Xeon).", "Our DFT code, HSE06 single point of a supercell, to compare its spins, 2 runs (96 atoms, 1 k-point): 4.0 min and 9.3 min (spin-polarised) on 4 vCPUs (Intel Xeon).", "Its runs, timed or not, include those on the perfect crystal, and the semilocal search for the defect's structures."]}}